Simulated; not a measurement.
{"formula": "La3Al2Ge2", "space_group": "C2/m", "property": "Bader charges", "method": {"name": "r²SCAN, with Bader's analysis of the density", "program": "our DFT code", "known_error": "In our tests on over 100 crystals, our DFT code's and VASP's mean charges of an element differed by 0.01 e in the median, and by about 0.3 e at most, in perchlorates, where our DFT code's match a calculation with all the electrons."}, "notes": ["Sites are numbered by element in the order of the structure's list, and are given only where an element's atoms differ by 0.05 e or more.", "A Bader charge is not an oxidation state: in a salt it's usually smaller, and in an alloy it also counts how the atoms share the space.", "Our own script averages the atoms' charges, and gives any maximum of the density on a bond between two like atoms of a non-metal or metalloid to those atoms.", "Electrons between the atoms, as in an electride, count as an atom's unless the density has a maximum there."], "caution": "The crystal's structure or ground state is in some doubt; see the notes after the results.", "structure": {"cell": {"a": 11.385, "b": 4.415, "c": 8.394, "beta": 117.83}, "sites": [["La", "2a", 0, 0, 0], ["La", "4i", 0.1594, 0, 0.6184], ["Al", "4i", 0.3098, 0, 0.07], ["Ge", "4i", 0.4552, 0, 0.6917]], "relaxed_in": "r²SCAN", "starting_structure": "a calculated one from the Alexandria database"}, "values": {"mean_charges_e": {"La": 1.34, "Al": -0.16, "Ge": -1.86}, "charges_of_unlike_sites_e": {"La1": 1.41, "La2": 1.31}, "mean_basin_volumes_Å3": {"La": 24.9, "Al": 21.4, "Ge": 34.5}}, "ground_state": {"method": "r²SCAN", "program": "our DFT code", "energy_above_hull_meV_per_atom": 50, "magnetic_order": "none"}, "notes_on_the_results": {"notes": ["The remaining notes are on the crystal's structure and ground state.", "The crystal lies 50 meV per atom above another structure of this formula, one from our own calculations in space group Immm."]}, "run_times": {"this_property": ["Our DFT code, r²SCAN single point with Bader charges (7 atoms, 480 k-points): 12 s on 16 vCPUs (Intel Xeon)."]}}